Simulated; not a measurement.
{"formula": "Ba3MgIr2O9", "space_group": "P6_3/mmc", "property": "magnetic ground state among collinear orders", "method": {"name": "r²SCAN", "program": "The DFT code, and the DFT code for spin–orbit coupling, in r²SCAN's locally collinear form", "known_error": "On oxides and halides that come out as metals without a U in our tests, it told rightly whether a magnet has a net moment or is an antiferromagnet in 25 of 44, and gave moments to 32 of 38 that have no magnetic order. Its competing phases and elements may have used one too. Put on one zero, their energies agreed within 0.13 meV per atom in nine of ten, but about one magnetic run in fifty ended in another state."}, "notes": ["The moments are spins alone, and a site's is that within a sphere whose radius is about 0.4 of its atom's shortest bond. That holds only a third to three quarters of a 4d or 5d ion's spin.", "A label such as O1 counts that element's sites, in the structure's order.", "The values with spin–orbit coupling rest on a further run, with no atom moved and the spins started along c. All the others leave it out.", "Without a U, r²SCAN can turn an insulating oxide or halide with moments into a metal.", "The magnetic orders were compared without spin–orbit coupling, which is strong on Ir, and can change which is lowest.", "r²SCAN can give a metal moments that are too large, or that the real one lacks, and can choose the wrong order."], "caution": "Some of these results are doubtful; see the notes after them.", "values": {"magnetic_order": "antiferromagnetic", "kind_of_order_is_decided_in_this_method": true, "net_moment_μB_per_formula_unit": 0.0, "site_moments_μB": {"Ir": [0.34, -0.34], "O1": [0.1, -0.1], "O2": [0.07, -0.07]}, "with_spin_orbit": {"sizes_of_spin_moments_μB": {"Ir": 0.35}}, "without_it_on_the_same_k_points": {"sizes_of_spin_moments_μB": {"Ir": 0.34}}, "list_of_orders": [{"order": "the ground state's order (spins opposed in none of the Ir–Ir pairs at 2.54 Å and 1/3 at 5.63 Å)", "energy_meV_per_magnetic_atom": -16.7}, {"order": "spins opposed in none of the Ir–Ir pairs at 2.54 Å and 2/3 at 5.63 Å", "energy_meV_per_magnetic_atom": -15.1}, {"order": "spins opposed in half of the Ir–Ir pairs at 2.54 Å and half at 5.63 Å", "energy_meV_per_magnetic_atom": -2.2}, {"order": "spins opposed in all of the Ir–Ir pairs at 2.54 Å and none at 5.63 Å (0.4 μB on Ir)", "energy_meV_per_magnetic_atom": -0.6}, {"order": "parallel spins", "energy_meV_per_magnetic_atom": 0}]}, "structure": {"cell": {"a": 5.759, "c": 14.18}, "sites": [["Ba", "2b", 0, 0, 0.25], ["Ba", "4f", "1/3", "2/3", 0.0849], ["Mg", "2a", 0, 0, 0], ["Ir", "4f", "1/3", "2/3", 0.6602], ["O", "6h", 0.5099, 0.0198, 0.25], ["O", "12k", 0.1728, 0.3456, 0.5832]], "relaxed_in": "r²SCAN", "starting_structure": "a calculated one from the Materials Project"}, "measured": ["Measurements find no magnetic order (quoted by Bhowal and Dasgupta, arXiv:2108.04158, 2021)."], "ground_state": {"method": "r²SCAN", "program": "The DFT code, and the DFT code for spin–orbit coupling, in r²SCAN's locally collinear form", "energy_above_hull_meV_per_atom": 6}, "notes_on_the_results": {"notes": ["By their coarse meshes of k-points, the list's energies can be several meV off.", "Spins are parallel out to 2.55 Å, and opposed in 1/3 of the Ir–Ir pairs at 5.63 Å and in 2/3 at 5.76 Å. The spins form (100) layers 1.7 to 3.3 Å apart, two up and two down.", "This is the lowest state found from 14 collinear starts. The list's distances and energies, per Ir, are from rougher runs with fewer k-points, on the structure relaxed from parallel spins. With the two compared states relaxed and with the full k-points, this state lies 17.3 meV per Ir below parallel spins. The list leaves out further states, from +2.3 up.", "Spin–orbit coupling takes the ground state's density of states at the Fermi level from 0.18 to 0.33 per eV per atom. The states vary steeply with energy near the Fermi level, so their average can be far from the density at that level itself.", "By the formula's charges, its Ir has four 5d electrons, and in an octahedron spin–orbit coupling usually leaves such an ion with no moment (J = 0). So the real crystal may well have no moments on Ir, and no order of them. In our tests K₂OsBr₆ and Ba₂YIrO₆ kept their moments even with the coupling, though both are really non-magnetic (Warzanowski et al., doi:10.1103/PhysRevB.108.125120, 2023; and Hammerath et al., arXiv:1707.06027, 2017).", "With the coupling, single spins ended up to 88° from their starting order and axis, so its changes include that.", "With spin–orbit coupling, Ir's spin density can point many ways within each atom, and r²SCAN has no unique form for that. The run with it takes the locally collinear form, which follows the spin's direction at each point. The gap and Ir's spin can depend strongly on that choice, and on the code. The projected form, which is the DFT code's default and takes only the spin along one axis, tends to give narrower gaps, and the multicollinear form wider ones. None is known to be the most accurate.", "The integral of the spin density's size, whatever its direction, is 1.93 μB per formula unit with the coupling and 1.90 without it."]}}